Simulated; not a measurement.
{"formula": "BaAl2Si2", "space_group": "P-3m1", "property": "orbital make-up of the electronic states", "method": {"name": "r²SCAN, with Löwdin's projections of the states", "program": "our DFT code", "known_error": "In our tests on 61 crystals, our DFT code and VASP agreed within 0.05 eV on a centre and 1 point on a share nine times in ten, but another choice of orbitals often changes a share by 10 to 60% of itself, and typically moves a centre by 0.1 eV, or by 0.3 for an early metal's d and 0.7 for a metal's p."}, "notes": ["Our DFT code projects the states on free atoms' orbitals, made orthogonal by Löwdin's method, and our own script averages over energy, so counts and shares are approximate.", "A shell's centre is the mean energy of the middle 80% of its filled states, over all its element's atoms, and its marks are the means around their 10% and 90% points. Its count includes its share of the bonds, so a formally empty shell has one too.", "Energies are from the Fermi level, and states are counted down to −17 eV. A shell may have gaps between its marks, so its centre is a mean and needn't be a level. Weight in a distant band can pull a mark far out, and the centre too.", "Densities of states are of both spins, and are converged to about 5%, except beside narrow peaks and in dips. Those at the Fermi level are averaged over about 0.1 eV, so beside a steep edge they take in its tail.", "The rest of the states lies in shells that aren't named, such as most elements' outer s, or in no orbital, as between the atoms. Most metals' empty p shells aren't projected on, so their neighbours' counts and shares take in part of that weight.", "The empty d shell of Ba is projected on for the shares, and not for the counts.", "The d shell of Ba is wide enough to take in part of the neighbours' states, so its weight at the Fermi level can be too high.", "These states are calculated without spin–orbit coupling, which would split Ba 5p."], "values": {"filled_shells": {"Ba 5p": {"electrons_per_atom": 5.9, "centre_eV": -13.7, "lower_mark_eV": -14.0, "upper_mark_eV": -12.9}, "Al 3p": {"electrons_per_atom": 2.0, "centre_eV": -4.16, "lower_mark_eV": -8.9, "upper_mark_eV": -1.3}, "Si 3p": {"electrons_per_atom": 3.5, "centre_eV": -2.46, "lower_mark_eV": -5.7, "upper_mark_eV": -0.7}}, "states_at_the_fermi_level_per_eV_per_atom": 0.11, "mean_states_per_eV_per_atom_in_ranges_from_the_fermi_level": {"−1.5 to 0 eV": 0.43, "−0.3 to 0 eV": 0.11, "0 to 0.3 eV": 0.12, "0 to 1.5 eV": 0.27}, "shares_at_the_fermi_level_percent": {"Si 3p": 45, "Ba 5d": 23, "Al 3p": 14, "the rest": 18}, "states_at_the_fermi_level_per_eV_per_atom_of_its_element": {"Ba 5d": 0.12, "Al 3p": 0.039, "Si 3p": 0.12}}, "structure": {"cell": {"a": 4.24, "c": 7.794}, "sites": [["Ba", "1a", 0, 0, 0], ["Al", "2d", "1/3", "2/3", 0.3797], ["Si", "2d", "1/3", "2/3", 0.7115]], "relaxed_in": "r²SCAN", "starting_structure": "a calculated one from the Alexandria database"}, "ground_state": {"method": "r²SCAN", "program": "our DFT code", "energy_above_hull_meV_per_atom": 29, "magnetic_order": "none"}, "notes_on_the_results": {"notes": ["Within 1.5 eV of the Fermi level the density of states, per eV and atom and averaged over about 0.1 eV, is highest (0.69) at −1.10 eV. It stays above half of that from −2.93 to −0.58 eV, which reaches beyond those 1.5 eV. Within 1.5 eV of the Fermi level it is lowest (0.086) at −0.05 eV.", "The remaining notes are on the crystal's structure and ground state.", "The crystal lies 29 meV per atom above another structure of this formula, a measured one (COD 4308097) in space group Pnma."]}, "run_times": {"this_property": ["Our DFT code, r²SCAN single point with density of states, 2 runs (5 atoms, 500 k-points, 2,916-point k-mesh for the density of states): 28 to 30 s each on 4 vCPUs (Intel Xeon).", "Of these, the runs added for the analysis of the shells (methods run: r²SCAN) used 2.0 vCPU-minutes.", "Of these, the runs added for the analysis of the Fermi level (methods run: r²SCAN) used 1.9 vCPU-minutes.", "A calculation may also rest on runs that weren't added for it."]}}